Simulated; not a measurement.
{"material": "amorphous SiO₂/largely crystalline HfO₂ with an oxide layer of 75% Ta and 25% Zr", "family": "dipole layers between amorphous silica and largely crystalline hafnia", "design": {"dopant": "Zr", "codopant": "Ta", "share": 75}, "added_cations_1e14_per_cm2": {"Ta": 5.44, "Zr": 1.81}, "method": "Learned potentials made this structure. NEP89 quenched the two films, and PET-MAD relaxed them, and then, with every mass set to 25 u, melted the middle of the stack at 5000 K, held it at 3200 K for 4.5 ps, cooled it to 1400 K in 9 ps and then to 100 K, and relaxed it. r²SCAN at 500 eV (PAW, Γ point, dipole correction) then relaxed it for up to 12 steps, towards 0.12 eV/Å. Atoms tagged 0 stayed where the potentials put them, and those tagged 2 moved as one body. The undoped stacks' and crystalline oxides' values were calculated beforehand in the DFT code, with the same PAW files. A threshold shift is the vacuum step of a blank, which is the same stack with a layer of HfO₂, less this stack's.", "check_against_measurements": "This method missed its check: for six elements, differences between mean shifts were 0.32 V off, where 0.25 was allowed and predicting no change gives 0.44. That supports a large change's direction, and not its size. The other quantities are unchecked. No measured shift was compared for Zr.", "limits": "There is no silicon channel, gate metal or fixed charge, and the layer was put at the interface by hand. The potentials have no explicit long-range electrostatics. PET-MAD's energies favour large dipoles more than r²SCAN's do, so it probably exaggerates differences between layers. The slab's free faces can set its gap. The melt's height is fixed by an assumed volume for each oxide, which the added thickness mostly repeats.", "note": "This is one small glass. Its step scatters from glass to glass by 0.6 to 1.2 V, depending on the layer, so only the mean of many is a prediction. A state's shares are as the DFT code divides it among the atoms, and another division would give other shares.", "zero_of_the_shifts": "The blank only adds HfO₂ to HfO₂, which should shift nothing, yet its vacuum step lies 0.26 ± 0.05 V from that of the stack with no layer, for an unknown cause. So the zero of these shifts is unsure by about that much, and those from the blank were mostly more negative than the measured ones. This layer's mean shift is negative from the blank and positive from the stack with no layer, so the calculation doesn't show which way it moves a threshold.", "threshold_shift_of_all_cells_V": {"mean": -0.092, "standard_error": 0.071, "cells": 126, "mean_from_the_stack_with_no_layer": 0.18}, "r2SCAN": {"vacuum_step_hafnia_less_silica_eV": -1.674, "slab_gap_eV": 3.952, "highest_filled_state_shares": {"O": 0.93, "Si": 0.01, "Hf": 0.0, "Zr": 0.0, "Ta": 0.05}, "lowest_empty_state_shares": {"O": 0.41, "Si": 0.0, "Hf": 0.58, "Zr": 0.0, "Ta": 0.01}, "threshold_shift_V": 0.029, "largest_force_left_eV_per_angstrom": 0.417, "dopants": {"Ta": {"effective_coordination_number": 4.39, "oxygen_bond_angstrom": 1.892, "share_of_its_oxygens_on_Si": 0.48, "share_of_its_oxygens_on_Hf": 0.48}, "Zr": {"effective_coordination_number": 5.51, "oxygen_bond_angstrom": 2.096, "share_of_its_oxygens_on_Si": 0.58, "share_of_its_oxygens_on_Hf": 0.5}}, "Si_O_Si_bridges": 41, "oxygens_on_one_Si": 17, "O_O_bonds": 0}, "structure_from_the_learned_potentials": {"cell_angstrom": [10.5, 10.5, 30.0], "elements": "O O O O O O Si Si Si O O O Si O Si Si Si Si O O O O O Si O O O Si O O Si O O O Si O O O Si O O Si O O O O O Si Si O Si O O O O O Si O O Si O Si O Si Si Si O O Si O O O O Hf Hf O Hf Hf O O Hf O O O Hf O O O O O O O Hf O Hf O O O O O Hf Hf O O O Hf Hf Hf O Hf O Hf O O O Hf O Hf O O O O O Hf O O O O O Hf O O Hf O Hf O O O Hf O O Hf Hf O O O O Zr O Zr O O O O Ta O O O Ta O O O O Ta O Ta O Ta Ta O O", "tags": "110011000000110100011000011101011011011011000001000010111000010101010111122221121222212121222121212221222112111121121212212111122212111111112212111111111111111111111111111", "positions_angstrom": [[9.573, 5.418, 14.998], [8.644, 7.842, 12.032], [2.245, 6.961, 6.18], [9.739, 0.756, 5.393], [1.359, 1.434, 11.53], [7.823, 10.193, 9.875], [4.377, 3.445, 6.961], [8.325, 4.834, 6.741], [2.793, 5.748, 7.108], [3.972, 4.904, 6.329], [1.731, 2.239, 9.031], [9.006, 8.667, 5.721], [5.108, 10.422, 12.414], [2.036, 7.581, 15.36], [6.05, 4.673, 8.969], [0.143, 9.39, 13.056], [5.438, 9.182, 6.797], [8.047, 7.608, 6.518], [8.058, 1.578, 7.164], [0.079, 2.701, 18.867], [3.54, 7.735, 10.767], [2.16, 9.079, 7.93], [0.265, 2.458, 6.97], [9.608, 6.411, 8.752], [4.755, 3.789, 8.521], [6.951, 4.073, 10.162], [1.446, 6.313, 11.062], [9.373, 10.426, 10.458], [3.973, 8.956, 6.122], [8.129, 3.005, 12.196], [6.451, 1.424, 7.041], [5.636, 3.774, 12.426], [0.308, 2.99, 14.048], [10.213, 9.863, 7.6], [0.213, 5.293, 11.184], [0.476, 3.791, 10.706], [1.187, 9.284, 5.523], [5.624, 6.182, 9.475], [3.062, 6.315, 15.21], [9.506, 5.06, 7.854], [9.516, 5.908, 10.282], [0.332, 4.618, 14.249], [5.422, 9.258, 8.44], [1.712, 4.614, 7.58], [3.032, 2.526, 6.847], [6.487, 8.022, 6.391], [5.645, 2.652, 6.329], [4.066, 6.471, 9.854], [9.346, 2.083, 6.304], [3.34, 6.514, 8.42], [2.411, 8.58, 6.394], [6.914, 4.845, 7.588], [8.067, 4.636, 17.463], [8.411, 7.38, 8.127], [0.114, 9.462, 9.968], [9.783, 1.456, 10.022], [0.7, 2.228, 10.309], [0.404, 7.352, 8.523], [8.251, 6.157, 5.804], [1.647, 2.975, 7.602], [6.047, 0.08, 6.238], [2.362, 7.386, 11.875], [5.942, 1.275, 8.574], [7.084, 4.189, 11.76], [10.173, 9.781, 5.979], [6.204, 10.368, 9.436], [8.738, 3.546, 5.82], [5.378, 10.372, 10.827], [0.667, 8.96, 8.544], [3.616, 4.926, 19.48], [3.135, 6.569, 13.1], [3.734, 0.617, 12.831], [6.988, 3.158, 15.012], [1.948, 4.425, 23.075], [8.946, 4.419, 23.081], [0.197, 0.284, 22.783], [0.202, 7.009, 24.176], [7.059, 7.942, 20.348], [9.981, 7.208, 16.912], [7.2, 5.534, 22.796], [0.052, 6.203, 20.592], [7.2, 0.285, 22.79], [5.451, 5.865, 24.607], [0.181, 3.006, 22.592], [3.698, 1.756, 24.176], [1.098, 7.658, 19.787], [1.947, 0.616, 24.593], [5.206, 8.998, 13.192], [5.445, 3.053, 24.56], [3.671, 0.288, 18.914], [1.957, 8.309, 24.539], [3.716, 8.258, 22.587], [0.193, 1.757, 24.175], [4.915, 2.107, 16.366], [3.706, 7.011, 24.175], [5.341, 4.481, 17.3], [8.952, 8.306, 24.553], [9.952, 10.328, 16.634], [1.952, 5.869, 24.599], [1.94, 3.055, 24.542], [5.452, 9.67, 23.071], [3.394, 0.677, 16.945], [8.948, 0.611, 24.601], [3.701, 0.285, 22.781], [5.456, 8.307, 24.551], [8.069, 10.488, 17.398], [0.536, 8.61, 16.041], [5.451, 4.42, 23.084], [2.256, 9.956, 20.941], [2.424, 8.935, 19.18], [1.539, 4.776, 20.963], [10.344, 1.791, 15.8], [5.443, 0.61, 24.599], [8.726, 1.032, 20.744], [3.823, 7.724, 18.553], [7.196, 1.757, 24.183], [4.539, 7.233, 15.487], [8.947, 9.67, 23.074], [2.862, 2.78, 17.847], [8.955, 5.863, 24.605], [3.706, 3.006, 22.594], [7.657, 9.45, 19.122], [3.704, 5.533, 22.791], [1.755, 3.822, 19.171], [8.572, 1.938, 16.811], [5.294, 1.85, 20.744], [6.322, 0.77, 13.114], [8.939, 3.054, 24.559], [7.194, 3.004, 22.598], [1.95, 9.675, 23.067], [8.786, 7.13, 20.595], [0.198, 5.531, 22.79], [6.768, 3.011, 17.03], [1.857, 2.264, 20.545], [10.057, 2.469, 20.693], [6.778, 1.386, 18.372], [1.884, 9.665, 17.342], [0.17, 3.711, 16.501], [3.438, 1.151, 20.754], [4.333, 9.942, 15.757], [0.196, 8.256, 22.59], [7.204, 7.011, 24.182], [6.805, 0.721, 20.302], [7.206, 8.255, 22.593], [10.007, 8.33, 14.171], [3.807, 5.197, 10.872], [1.425, 8.619, 12.342], [2.067, 1.498, 13.339], [9.612, 10.221, 12.082], [3.6, 3.638, 16.199], [0.281, 5.324, 18.704], [3.123, 5.621, 16.826], [7.173, 7.565, 14.508], [2.816, 3.372, 12.865], [4.536, 5.973, 18.373], [2.216, 1.773, 15.558], [8.959, 1.165, 14.41], [10.352, 5.34, 12.783], [9.736, 5.26, 17.064], [0.85, 10.459, 14.115], [6.91, 9.62, 16.14], [1.784, 5.088, 14.796], [7.516, 5.5, 12.538], [7.555, 2.021, 13.689], [9.238, 4.279, 20.965], [8.549, 6.868, 13.462], [6.08, 6.542, 19.368], [3.994, 4.702, 12.7], [5.581, 8.679, 15.03], [5.772, 9.566, 20.937], [4.2, 4.989, 14.625]]}, "structure_after_r2SCAN": {"cell_angstrom": [10.5, 10.5, 30.0], "elements": "O O O O O O Si Si Si O O O Si O Si Si Si Si O O O O O Si O O O Si O O Si O O O Si O O O Si O O Si O O O O O Si Si O Si O O O O O Si O O Si O Si O Si Si Si O O Si O O O O Hf Hf O Hf Hf O O Hf O O O Hf O O O O O O O Hf O Hf O O O O O Hf Hf O O O Hf Hf Hf O Hf O Hf O O O Hf O Hf O O O O O Hf O O O O O Hf O O Hf O Hf O O O Hf O O Hf Hf O O O O Zr O Zr O O O O Ta O O O Ta O O O O Ta O Ta O Ta Ta O O", "tags": "110011000000110100011000011101011011011011000001000010111000010101010111122221121222212121222121212221222112111121121212212111122212111111112212111111111111111111111111111", "positions_angstrom": [[9.426, 5.648, 14.836], [8.551, 7.829, 11.861], [2.245, 6.961, 6.18], [9.739, 0.756, 5.393], [1.262, 1.442, 11.526], [7.767, 10.193, 9.857], [4.377, 3.445, 6.961], [8.325, 4.834, 6.741], [2.793, 5.748, 7.108], [3.972, 4.904, 6.329], [1.731, 2.239, 9.031], [9.006, 8.667, 5.721], [4.983, 10.438, 12.387], [1.755, 7.578, 15.257], [6.05, 4.673, 8.969], [0.015, 9.31, 12.926], [5.438, 9.182, 6.797], [8.047, 7.608, 6.518], [8.058, 1.578, 7.164], [0.004, 2.608, 18.216], [3.478, 7.701, 10.745], [2.16, 9.079, 7.93], [0.265, 2.458, 6.97], [9.608, 6.411, 8.752], [4.755, 3.789, 8.521], [6.946, 3.991, 10.113], [1.417, 6.214, 11.053], [9.316, 10.432, 10.39], [3.973, 8.956, 6.122], [8.063, 2.82, 12.107], [6.451, 1.424, 7.041], [5.568, 3.71, 12.352], [0.164, 2.958, 14.08], [10.213, 9.863, 7.6], [0.148, 5.239, 11.191], [0.409, 3.762, 10.647], [1.187, 9.284, 5.523], [5.606, 6.157, 9.521], [2.878, 6.405, 15.02], [9.506, 5.06, 7.854], [9.488, 5.898, 10.269], [0.199, 4.595, 14.346], [5.422, 9.258, 8.44], [1.712, 4.614, 7.58], [3.032, 2.526, 6.847], [6.487, 8.022, 6.391], [5.645, 2.652, 6.329], [4.036, 6.432, 9.867], [9.346, 2.083, 6.304], [3.34, 6.514, 8.42], [2.411, 8.58, 6.394], [6.914, 4.845, 7.588], [7.791, 4.805, 17.138], [8.411, 7.38, 8.127], [0.077, 9.469, 9.952], [9.748, 1.444, 9.93], [0.652, 2.215, 10.266], [0.404, 7.352, 8.523], [8.251, 6.157, 5.804], [1.647, 2.975, 7.602], [6.047, 0.08, 6.238], [2.282, 7.347, 11.824], [5.942, 1.275, 8.574], [7.047, 4.041, 11.714], [10.173, 9.781, 5.979], [6.158, 10.379, 9.439], [8.738, 3.546, 5.82], [5.292, 10.421, 10.804], [0.667, 8.96, 8.544], [3.436, 5.01, 19.259], [3.059, 6.627, 13.098], [3.618, 0.649, 12.817], [6.93, 3.085, 14.807], [1.607, 4.373, 22.686], [8.604, 4.367, 22.692], [-0.145, 0.232, 22.394], [-0.14, 6.956, 23.787], [6.776, 7.974, 19.997], [9.613, 7.501, 16.772], [6.858, 5.482, 22.407], [-0.214, 6.295, 20.295], [6.858, 0.233, 22.401], [5.11, 5.813, 24.218], [-0.16, 2.953, 22.203], [3.356, 1.704, 23.787], [0.885, 7.68, 19.464], [1.605, 0.564, 24.204], [4.982, 8.974, 13.087], [5.104, 3.001, 24.171], [3.487, 0.316, 18.7], [1.615, 8.256, 24.15], [3.374, 8.206, 22.198], [-0.148, 1.705, 23.786], [4.7, 2.207, 15.979], [3.365, 6.958, 23.786], [5.098, 4.526, 17.052], [8.611, 8.254, 24.164], [9.836, 10.479, 16.716], [1.611, 5.817, 24.21], [1.599, 3.003, 24.153], [5.111, 9.618, 22.682], [3.327, 0.75, 16.758], [8.607, 0.558, 24.212], [3.36, 0.233, 22.392], [5.115, 8.255, 24.162], [7.879, 10.55, 17.217], [0.36, 8.817, 15.831], [5.11, 4.368, 22.694], [1.88, 10.057, 20.595], [2.209, 8.993, 18.9], [1.261, 4.82, 20.608], [10.215, 2.028, 16.122], [5.102, 0.558, 24.21], [8.432, 1.241, 20.249], [3.655, 7.793, 18.382], [6.854, 1.704, 23.794], [4.328, 7.312, 15.51], [8.606, 9.618, 22.685], [2.811, 2.887, 17.644], [8.613, 5.811, 24.216], [3.364, 2.954, 22.205], [7.427, 9.519, 18.9], [3.362, 5.48, 22.402], [1.615, 3.997, 18.793], [8.302, 2.07, 16.798], [4.981, 1.896, 20.449], [6.275, 0.621, 13.133], [8.598, 3.002, 24.17], [6.852, 2.951, 22.209], [1.609, 9.622, 22.678], [8.521, 7.191, 20.258], [-0.143, 5.479, 22.401], [6.495, 3.079, 16.778], [1.555, 2.389, 20.13], [9.84, 2.57, 20.148], [6.375, 1.369, 18.059], [1.787, 9.731, 17.069], [0.041, 4.113, 16.167], [3.109, 1.245, 20.456], [4.282, 10.017, 15.594], [-0.146, 8.204, 22.201], [6.863, 6.958, 23.793], [6.476, 0.77, 19.999], [6.864, 8.203, 22.204], [9.794, 8.319, 14.024], [3.752, 5.156, 10.872], [1.281, 8.55, 12.208], [1.881, 1.436, 13.358], [9.507, 10.256, 12.03], [3.324, 3.691, 15.861], [0.004, 5.373, 18.418], [2.862, 5.641, 16.647], [6.956, 7.491, 14.278], [2.894, 3.236, 13.075], [4.316, 6.033, 18.076], [1.982, 1.776, 15.535], [8.958, 1.109, 14.56], [10.27, 5.248, 12.761], [9.402, 5.603, 16.832], [0.793, 10.254, 14.051], [6.852, 9.568, 15.928], [1.765, 5.063, 14.594], [7.501, 5.37, 12.444], [7.597, 1.841, 13.65], [8.958, 4.29, 20.536], [8.407, 6.852, 13.297], [5.933, 6.54, 18.98], [3.954, 4.639, 12.696], [5.451, 8.66, 14.896], [5.446, 9.569, 20.58], [4.238, 5.102, 14.531]]}, "run_times": ["melt and quench of 2 cells with the learned potential PET-MAD, 64 runs (171 atoms): 2,105 to 7,622 s each on 4 vCPUs (AMD EPYC, Intel Xeon).", "r²SCAN relaxation, 127 runs (171 atoms): 131 to 678 s each on 16 vCPUs (AMD EPYC, Intel Xeon).", "HSE06 single point, 4 runs (171 atoms): 549 to 724 s each on 16 vCPUs (AMD EPYC)."]}